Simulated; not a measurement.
{"film": "amorphous HfSiO₄", "guest": "Li", "charge": "+1", "method": "Plane-wave PAW DFT in our DFT code, at Γ, in fixed periodic cells with one added atom of the guest. Many starts were proposed by a learned potential, and r²SCAN found every structure here, with a cutoff of 330 eV, coarse grids and a held total spin. Energies are single points at those structures, with a free spin and the program's search for lower electronic states, in r²SCAN, r²SCAN+rVV10 and PBEsol at 570 eV, and in HSE06 and DD-PBE0 at 510 eV. (The cutoffs are smooth, and the program's warnings quote their upper ends, 10% higher.) Another method may prefer another site, spin or path than r²SCAN's. DD-PBE0 is PBE0 with 1/ε∞ of exact exchange, here 0.33. A full shell with a wide gap was tested for a magnetic state only in r²SCAN. There is no spin–orbit coupling, and no thermal or zero-point term. A cell's highest filled and lowest empty Kohn–Sham levels are given where they lie at the guest, shifted for its images, which can put them outside the gap.", "cells": "The film is modelled by 6 periodic cells, with no surface, which were chosen from 8 for a low energy, a wide gap and few dangling bonds. First the learned potential PET-MAD-S 1.6 quenched them from the melt at a median rate of about 70 K/ps, with springs to keep hot anions from pairing. r²SCAN, in an earlier build of our DFT code, then aged each by keeping whichever of over 100 local disturbances lowered it, and r²SCAN+rVV10 relaxed it to zero stress. This record uses 3 of them.", "check_against_measurements": "This film and charge haven't been checked. In the method's main check, which it missed, singly charged ions' barriers in SiO₂ and As₂Se₃ were about a quarter too low. Six looser comparisons were from 56% too low to 31% too high, and four disputed or doubtful measurements were missed by factors of 2 to 9.", "known_errors": "Cells' barriers scatter by a median 21% of their mean. A missed chain leaves a barrier too high, and a missed site too low. Searched twice as hard from another seed, 11 barriers under 2.8 eV moved by a mean of 7% (37% at worst). Higher ones are usually too high: 11 moved by a mean of 12% (39% at worst), mostly downwards. The RPA, at r²SCAN's structures, differed from 113 full shells' barriers by a mean of 4%, and VASP's r²SCAN from 14 barriers by 1%. In cells four times as large, 9 barriers at charge +1 moved by a mean of 1.4%, and 3 other saddles weren't found again. Real films have rarer and deeper traps, and other defects, than a few small cells do.", "film_alone": {"atoms_in_a_cell": {"Hf": 18, "O": 72, "Si": 18}, "density_g_per_cm3": 5.52, "r²SCAN_permittivity_at_Γ_as_a_median_of_three_cells": {"static": 8.7, "optical": 3.03}, "gap_at_Γ_eV": {"r²SCAN": 4.81, "r²SCAN+rVV10": 4.77, "PBEsol": 4.25, "HSE06": 5.96, "DD-PBE0": 7.52}}, "definitions": "A cell's barrier is the highest top on the lowest chain of hops found that takes the guest from its lowest site to a site at least 10 Å away, and counts from the lowest site. The search, in r²SCAN, pulled the guest from the low sites in many directions, ran elastic bands between some of them, converged the saddles that mattered, and relaxed to both sides of each. The other methods were run only at the first site and r²SCAN's one or two highest tops, so they can miss their own highest. It's that atom's own barrier, with no field and no other defect. The charge is the whole cell's, and the barrier has no correction for its images. The film's strain energy is that of its atoms as they stand, with the guest taken away, over the untouched film. Its lasting change compares the last site with the first, each emptied and relaxed. Two of the film's atoms count as bonded up to 0.33 Å over their covalent radii's sum, unless both are Si, Ge, B or P and they share two or more N, O or C neighbours. A bond is listed as broken or made only if their distance also changes by over 0.5 Å, and a metal's contacts with metals, Si or Ge aren't listed.", "this_charge's_mean_energy_over_the_stablest_at_mid-gap_eV": {"r²SCAN": 0.0, "HSE06": 0.0}, "mean_barrier_eV": {"r²SCAN": 1.01, "r²SCAN+rVV10": 1.01, "PBEsol": 0.91, "HSE06": 0.99, "DD-PBE0": 0.97}, "methods_spread_percent_of_r²SCAN's": 10, "methods_agree_on_the_cells'_order": true, "rates": {"about": "log₁₀ of the rate a second of such a move, from each method's mean barrier, with an assumed prefactor of 10¹³ a second, no field, and the film and the charge unchanged. An error of 0.2 eV is 1.5 powers of ten at 400 °C.", "100 °C": {"r²SCAN": -0.6, "r²SCAN+rVV10": -0.6, "PBEsol": 0.7, "HSE06": -0.4, "DD-PBE0": -0.1, "r²SCAN's_slowest_and_fastest_cells": [-2.3, 1.1]}, "400 °C": {"r²SCAN": 5.4, "r²SCAN+rVV10": 5.4, "PBEsol": 6.2, "HSE06": 5.6, "DD-PBE0": 5.7, "r²SCAN's_slowest_and_fastest_cells": [4.5, 6.4]}}, "by_cell": {"cell 1": {"search": "239 pulls and 16 bands met 59 sites and 18 converged saddles, in 6,741 force calls, of which the last 3,993 gained little or nothing.", "barrier_eV": {"r²SCAN": 0.88, "r²SCAN+rVV10": 0.88, "PBEsol": 0.82, "HSE06": 0.86, "DD-PBE0": 0.87, "RPA on r²SCAN's orbitals, at Γ only, with a screening cutoff of 400 eV": 0.86}, "r²SCAN": {"lowest_site": {"film's_bonds_changed": {"broken": {"Hf–O": 1, "Si–O": 1}, "made": {"Hf–O": 1}}, "neighbours_Å": "O 1.96, O 2.03, O 2.35, O 2.49", "guest's_Bader_charge_e": 0.93, "cell's_moment_μB": 0, "film's_strain_energy_eV": 0.57, "atoms_within_3.6_Å_of_the_guest_xyz": "O 1.88 -0.26 -0.47; O 0.32 -1.65 1.15; O -0.19 0.49 -2.29; O -2.47 -0.16 0.25; O 0.30 1.62 2.06; Hf 2.31 -1.75 0.84; Si -0.75 -2.40 2.12; O 2.38 -0.16 2.29; Si -0.05 -0.86 -3.22; Si 3.07 0.55 -1.23; O -2.42 1.66 -1.65; O 0.85 -2.03 -2.56; Si -1.27 1.63 -2.77; O -2.02 -1.46 2.46; Si -3.36 0.57 -0.92; Si 1.55 1.10 2.98"}, "highest_top": {"distance_from_the_lowest_site_Å": 2.6, "film's_bonds_changed_since_then": {"broken": {"Hf–O": 1}, "made": {"Hf–O": 1}}, "neighbours_Å": "O 1.91, O 2.06, O 2.10, O 2.49", "guest's_Bader_charge_e": 0.92, "cell's_moment_μB": 0, "film's_strain_energy_eV": 0.7, "atoms_within_3.6_Å_of_the_guest_xyz": "O 0.99 1.58 -0.41; O 0.99 -1.56 -0.92; O -1.48 -1.48 -0.05; O 1.61 0.61 1.80; Si -0.18 -2.49 -0.28; Si 2.34 1.20 0.47; Si -2.66 -0.66 -0.81; O -1.94 -0.22 -2.21; Si 0.05 2.96 -0.24; O 0.28 -2.78 1.25; O -3.08 0.60 0.07; O -1.49 2.76 -0.70; O 3.29 0.01 -0.22; O 0.08 3.30 1.34"}, "hops": [{"top_eV": 0.88, "neighbours_at_the_top_Å": "O 1.91, O 2.06, O 2.10, O 2.49", "next_site_eV": 0.34, "neighbours_there_Å": "O 2.02, O 2.05, O 2.08", "guest_moves_Å": 4.8, "film's_largest_move_Å": 0.3, "lesser_sites_passed": 1}, {"top_eV": 0.58, "neighbours_at_the_top_Å": "O 2.00, O 2.05, O 2.47", "next_site_eV": 0.23, "neighbours_there_Å": "O 1.97, O 2.00, O 2.21, O 2.26, O 2.35", "guest_moves_Å": 3.3, "film's_largest_move_Å": 0.7, "lesser_sites_passed": 2}, {"top_eV": 0.75, "neighbours_at_the_top_Å": "O 1.99, O 2.06, O 2.14, O 2.45", "next_site_eV": 0.36, "neighbours_there_Å": "O 1.91, O 1.94, O 1.94, O 2.06", "guest_moves_Å": 5.0, "film's_largest_move_Å": 0.3, "lesser_sites_passed": 2}, {"top_eV": 0.51, "neighbours_at_the_top_Å": "O 1.84, O 1.85, O 1.91", "next_site_eV": 0.24, "neighbours_there_Å": "O 2.02, O 2.03, O 2.15, O 2.15", "guest_moves_Å": 2.5, "film's_largest_move_Å": 1.0, "lesser_sites_passed": 1}, {"top_eV": 0.84, "neighbours_at_the_top_Å": "O 1.93, O 1.95", "next_site_eV": 0.32, "neighbours_there_Å": "O 2.01, O 2.05, O 2.11", "guest_moves_Å": 4.7, "film's_largest_move_Å": 0.2, "lesser_sites_passed": 1}], "film's_bonds_changed_at_the_end": {"broken": {"Hf–O": 1}, "made": {"Hf–O": 1, "Si–O": 1}}, "lasting_change_in_the_film_eV": -0.04}}, "cell 2": {"search": "173 pulls and 5 bands met 45 sites and 16 converged saddles, in 5,168 force calls, of which the last 3,836 gained little or nothing.", "barrier_eV": {"r²SCAN": 1.02, "r²SCAN+rVV10": 1.01, "PBEsol": 0.87, "HSE06": 0.98, "DD-PBE0": 0.92}, "r²SCAN": {"lowest_site": {"film's_bonds_changed": {"broken": {"Hf–O": 1}}, "neighbours_Å": "O 2.00, O 2.08, O 2.23", "guest's_Bader_charge_e": 0.93, "cell's_moment_μB": 0, "film's_strain_energy_eV": 0.5, "atoms_within_3.6_Å_of_the_guest_xyz": "O -1.32 -1.20 -0.91; O -0.22 1.97 0.63; O 2.23 0.12 0.08; O -1.01 0.48 2.56; Si -0.63 1.97 2.23; O 1.88 -1.99 -1.53; O 0.59 2.54 -1.81; Si -0.14 3.15 -0.52; Si 2.86 -1.34 -0.46; Si -1.45 -1.62 -2.46; Si 3.22 1.44 0.07"}, "highest_top": {"distance_from_the_lowest_site_Å": 6.5, "film's_bonds_changed_since_then": {"made": {"Hf–O": 1}}, "neighbours_Å": "O 1.85, O 1.99, O 2.17, O 2.40", "guest's_Bader_charge_e": 0.91, "cell's_moment_μB": 0, "film's_strain_energy_eV": 0.9, "atoms_within_3.6_Å_of_the_guest_xyz": "O 1.59 -0.85 0.41; O 0.42 -0.18 -1.93; O -1.11 0.58 1.77; O -1.61 1.74 -0.39; Si -0.96 2.06 1.10; O 0.59 2.44 0.81; Hf 1.67 -1.70 -1.38; Hf -0.86 0.97 -2.74; Si -0.42 -0.28 3.02; O -2.25 -0.31 -2.27; O 1.06 0.33 3.02; O -0.37 -1.85 2.69; Hf 2.57 -0.55 2.11; O 0.20 2.64 -2.31; O 0.05 -2.93 -2.08"}, "hops": [{"top_eV": 0.3, "neighbours_at_the_top_Å": "O 1.83, O 1.93", "next_site_eV": 0.19, "neighbours_there_Å": "O 1.95, O 1.98, O 2.45", "guest_moves_Å": 2.6, "film's_largest_move_Å": 0.3}, {"top_eV": 0.8, "neighbours_at_the_top_Å": "O 2.03, O 2.04, O 2.43", "next_site_eV": 0.38, "neighbours_there_Å": "O 1.87, O 1.93, O 1.96", "guest_moves_Å": 4.5, "film's_largest_move_Å": 0.8, "lesser_sites_passed": 1}, {"top_eV": 1.02, "neighbours_at_the_top_Å": "O 1.85, O 1.99, O 2.17, O 2.40", "next_site_eV": 0.08, "neighbours_there_Å": "O 1.90, O 2.12, O 2.18, O 2.19", "guest_moves_Å": 6.3, "film's_largest_move_Å": 0.4, "lesser_sites_passed": 3}], "film's_bonds_changed_at_the_end": {"made": {"Hf–O": 1}}, "lasting_change_in_the_film_eV": 0.0}}, "cell 3": {"search": "415 pulls and 13 bands met 74 sites and 29 converged saddles, in 10,219 force calls, of which the last 3,637 gained little or nothing.", "barrier_eV": {"r²SCAN": 1.13, "r²SCAN+rVV10": 1.13, "PBEsol": 1.05, "HSE06": 1.13, "DD-PBE0": 1.11}, "r²SCAN": {"lowest_site": {"film's_bonds_changed": {"broken": {"Hf–O": 1, "Si–O": 1}, "made": {"Si–O": 1}}, "neighbours_Å": "O 1.94, O 1.99, O 2.18", "guest's_Bader_charge_e": 0.92, "cell's_moment_μB": 0, "film's_strain_energy_eV": 0.28, "atoms_within_3.6_Å_of_the_guest_xyz": "O 0.27 1.26 1.44; O -1.26 -1.37 0.71; O 0.75 -0.02 -2.05; O 2.84 0.67 -0.59; Si 2.37 -0.24 -1.86; Si 1.15 0.94 2.78; Si -2.51 -1.07 1.71; O 0.72 -0.41 3.50"}, "highest_top": {"distance_from_the_lowest_site_Å": 7.0, "film's_bonds_changed_since_then": "none", "neighbours_Å": "O 1.96, O 2.07, O 2.08, O 2.10, O 2.50", "guest's_Bader_charge_e": 0.91, "cell's_moment_μB": 0, "film's_strain_energy_eV": 0.48, "atoms_within_3.6_Å_of_the_guest_xyz": "O -1.74 0.64 0.63; O -0.25 -1.04 1.77; O 0.68 1.51 -1.27; O 2.03 0.24 0.46; O 1.11 -2.21 -0.40; Si 2.17 0.88 -1.04; Si -1.73 -0.43 1.88; Si -2.70 0.68 -0.72; Hf 1.60 -1.68 1.71; O -1.83 1.45 -1.82; Si -0.54 2.41 -1.93; O -2.84 -0.84 -1.23; O 2.52 -0.35 -2.12; O -2.79 -1.56 1.58"}, "hops": [{"top_eV": 0.43, "neighbours_at_the_top_Å": "O 2.00, O 2.38, O 2.41", "next_site_eV": 0.3, "neighbours_there_Å": "O 1.95, O 1.98, O 2.00, O 2.35", "guest_moves_Å": 3.4, "film's_largest_move_Å": 0.3, "lesser_sites_passed": 1}, {"top_eV": 1.13, "neighbours_at_the_top_Å": "O 1.96, O 2.07, O 2.08, O 2.10, O 2.50", "next_site_eV": 0.84, "neighbours_there_Å": "O 1.89, O 2.07, O 2.15, O 2.47", "guest_moves_Å": 6.1, "film's_largest_move_Å": 1.1, "lesser_sites_passed": 2}, {"top_eV": 1.11, "neighbours_at_the_top_Å": "O 1.98, O 2.28, O 2.37, O 2.44", "next_site_eV": 0.85, "neighbours_there_Å": "O 1.95, O 1.98, O 2.15", "guest_moves_Å": 2.8, "film's_largest_move_Å": 0.8}], "film's_bonds_changed_at_the_end": {"broken": {"Hf–O": 1}}, "lasting_change_in_the_film_eV": 0.0}}}, "run_times": ["further relaxations at one charge, in r²SCAN at the searches' cutoff, in our DFT code, 3 runs (109 atoms): 59 to 76 s each on one H100.", "a stretch of the search for hops, in r²SCAN at the searches' cutoff, in our DFT code, 3 runs (109 atoms): 611 to 1,167 s each on one H100.", "single points in r²SCAN, with the search for lower states, in our DFT code, 9 runs (108 to 109 atoms): 156 to 655 s each on 8 vCPUs (AMD EPYC 9755).", "single points in r²SCAN, then r²SCAN+rVV10, then PBEsol, with the search for lower states, in our DFT code, 8 runs (109 atoms): 143 to 263 s each on 8 vCPUs (AMD EPYC 9755).", "single points in HSE06, then DD-PBE0, with the search for lower states, in our DFT code, 8 runs (109 atoms): 16 to 23 s each on one H100.", "relaxations of the film with the guest taken out, in r²SCAN at the searches' cutoff, in our DFT code, 3 runs (108 atoms): 224 to 283 s each on 4 vCPUs (AMD EPYC 9755).", "single point with r²SCAN, then the RPA, in our DFT code, 3 runs (109 atoms): 42 to 58 s each on one H100."]}